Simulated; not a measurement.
{"formula": "Sr2HfGeO6", "space_group": "P4/mmm", "property": "refractive index and optical absorption", "method": {"name": "r²SCAN by independent particles, moved to HSE06's gap, without excitons, local fields, phonons or spin–orbit coupling", "program": "dft", "known_error": "In our tests on 54 crystals with direct gaps over 1.2 eV, it missed the refractive index measured below the gap by 3% on average, while Abbe numbers were about a quarter too high, and absorption near the edge was often only half the measured."}, "notes": ["The onsets share the error of HSE06's gap. In our tests on 31 oxides and halides of Zn, Cd, Ga, In, Ge, Sn or Sb, HSE06's gap was nearly always narrower than the measured one, by 0.55 eV on average.", "The remaining notes are on the crystal's structure and ground state.", "The gap in r²SCAN is typically 20 to 30% too narrow, by our tests."], "caution": "Some of these results are doubtful; see the notes after them.", "structure": {"cell": {"a": 4.02, "c": 7.783}, "sites": [["Sr", "2g", 0, 0, 0.2667], ["Hf", "1c", 0.5, 0.5, 0], ["Ge", "1d", 0.5, 0.5, 0.5], ["O", "2e", 0, 0.5, 0.5], ["O", "2f", 0, 0.5, 0], ["O", "2h", 0.5, 0.5, 0.267]], "relaxed_in": "r²SCAN", "starting_structure": "a calculated one from the Alexandria database"}, "values": {"refractive_index_at_long_wavelengths": 1.95, "electronic_permittivity": 3.8, "refractive_index_at_589_nm": 1.98, "refractive_index_at_589_nm_by_polarisation": {"across c": 1.98, "along c": 1.97}, "birefringence_at_long_wavelengths": 0.014, "birefringence_at_589_nm": 0.015, "abbe_number": 43, "onset_of_direct_absorption_at_1_per_μm_eV": 4.77, "onset_above_band_gap_eV": 0.8, "onset_of_direct_absorption_at_10_per_μm_eV": 5.77, "direct_absorption_at_589_nm_per_μm": 0, "efficiency_of_an_ideal_solar_cell_0.5_μm_thick_by_direct_absorption_percent": 0.0}, "ground_state": {"method": "r²SCAN", "program": "dft", "energy_above_hull_meV_per_atom": 69, "magnetic_order": "none"}, "notes_on_the_results": {"notes": ["Every transition is moved up by 1.11 eV, which makes the least direct gap 4.32 eV, as in HSE06. The band gap in HSE06 is 3.97 eV, and without phonons nothing is absorbed between the two.", "The transition across r²SCAN's least direct gap, at Γ, is weak: its Kane energy 2|p|²/m is 0.37 eV, as a mean over polarisations (0.55 across c and 0.00 along c). That is summed over the 2 transitions within about 0.03 eV of the lowest. The first transition at that point whose mean Kane energy is 1 eV or more lies 0.42 eV higher.", "Direct absorption that is under 1 per μm, but can still matter in a thick piece, begins at the least direct gap of 4.32 eV.", "Some polarisation reaches 1 per μm at 4.75 eV, and at 4.84 eV all of them do, a spread of 0.09 eV. By axis, it is first reached at 4.84 eV across c and 4.75 eV along c.", "Up to 11 eV, the mean ε₂, smoothed by 0.1 eV, has a peak of 5.2 at 8.4 eV.", "Spin–orbit coupling, which is left out, narrows the least direct gap by 0.14 eV, and may move the onsets by as much."]}, "run_times": {"this_property": ["HSE06 single point with band energies (10 atoms, 64 k-points, bands at 1 k-point): 11 s on 16 vCPUs (AMD EPYC).", "r²SCAN single point with independent-particle optics (10 atoms, 128 k-points, 92 bands, k·p interpolation between the k-points): 35 s on 4 vCPUs (AMD EPYC).", "r²SCAN single point with independent-particle optics (10 atoms, 128 k-points, 1 k-point for the optics, 31 empty bands): 11 s on 4 vCPUs (AMD EPYC).", "Together these used 6.0 vCPU-minutes."]}}